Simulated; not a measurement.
{"capacitor": "A film of tetragonal (P4mm) BaTiO₃ (001), 17 cation planes thick, ending in BaO, at the polar bulk's lattice, between Pt(001) electrodes, with Ca in place of all the outermost cations at the top face", "model": "It's a periodic stack at 0 K, which starts as one domain with abrupt, coherent interfaces, though the search may move their outermost anions. One slab of the electrode joins the film's top to the next image's bottom, which shorts the capacitor. The cell's area is 15.7 Å², each plane has 1 of the film's cations, and the electrodes are strained onto it. All but three planes at each face of the film move sideways as one, so in its middle the octahedra can't tilt, nor the film polarise in its plane. Each electrode is centred on the fourfold axis of a simple perovskite's cell, and the stack is held to whatever symmetry it has.", "method": "Plane-wave PAW DFT in VASP 6.6.1 at 520 eV, with 6 irreducible k-points, Gaussian smearing of 0.15 eV and no spin. For each face the learned potential PET-MAD proposed structures, from the registries that keep a simple perovskite's fourfold axis, at one orientation of the electrode. Where it found several low ones, they were ranked by three DFT steps each, in a film of 9 cation planes whose middle was held as in the bulk. The whole stack's atoms and its third cell vector were then relaxed in r²SCAN+rVV10, with PET-MAD proposing the steps. Every other method is a single point on that structure. A barrier is the distance from the Fermi level to the film's band edge, extrapolated to its outermost cations along the straight line of the electrostatic potential at its middle's atoms, whose slope is the field. In a polar (001) fluorite that line is fitted with a tail from each face, which falls to 31% a plane, so its field is the one that the middle would have without the faces' distortions. r²SCAN+rVV10's edges are those of a crystal that repeats the film's middle, on a Γ-centred mesh and without spin–orbit coupling. Each other method's edges are those, moved by its difference from r²SCAN+rVV10 in the bulk. r²SCAN+rVV10, PBEsol, LDA and RPBE, whose gaps are too small, are each self-consistent in the whole stack, as is TASK, whose gap is wider. The values with HSE06's edges keep r²SCAN+rVV10's potential and Fermi level in the stack. The polarisation is the Berry phase of the crystal that repeats the middle, and the displacement field adds the electrons' response to the film's field, by PBEsol's optical permittivity. A layer's offset is null where it lacks a fifth or more of the bulk's anions. A contact is a pair within 1.2 times the sum of its covalent radii, and isn't a bond where anions lie between two metals.", "known_errors": "These ideal interfaces miss our marks against measured ones, which are rough, oxidised and full of defects. Our 52 barriers with HSE06's edges are a mean of 0.6 eV (28%) off, counting three that we couldn't calculate as wholly wrong, and their changes between electrodes 0.47 eV (94%), with 71% of signs right. In GaN the Fermi level always came out too near the valence band, by up to 1.2 eV. In our own tests, HSE06 in the whole stack differed from its edges alone by a mean of 0.15 eV, and by up to 0.7 (25%). An electrode twice as thick moved two stacks' barriers by up to 0.07 eV (3%), and Quantum ESPRESSO matched VASP's PBEsol barriers to a mean of 0.01 eV (under 1%). The barriers' changes on switching also miss our mark. Eight are a mean of 0.7 eV (130%) from measured ones, which is worse than guessing no change. SrRuO₃'s screening length on BaTiO₃ is 2.1 and 3.4 times two measured ones. An electrode twice as thick moved two stacks' changes by 0.05 eV (14 and 10%). These energies have no measured values to be checked against. Faces of nearly the same energy can have very different barriers, and the search can miss a lower one. Between HfO₂, Hf₀.₅Zr₀.₅O₂ and ZrO₂ on one electrode, beyond the usual shift between those films, 30% of the barriers differed by over 0.25 eV (14% of their mean), and the worst by 2.5 eV, which can reverse the change on switching. So such a difference may come from the face that was found, and not from the film or electrode.", "numerical_checks": {"polarised_upwards": "The relaxation took 12 DFT points, and left a largest force of 0.012 eV/Å. A single point with spin ended with no moment over 0.05 µB. A finer k-mesh moves PBEsol's barriers by up to 0.054 eV (3.0% of its gap), and the voltage across the film from -0.190 to -0.233 V (by 23%).", "polarised_downwards": "The relaxation took 7 DFT points, and left a largest force of 0.019 eV/Å. A single point with spin ended with no moment over 0.05 µB. A finer k-mesh moves PBEsol's barriers by up to 0.054 eV (3.0% of its gap), and the voltage across the film from -0.180 to -0.225 V (by 25%)."}, "doubts": ["Some of these results are doubtful; see the notes after them."], "the_film's_bulk": {"lattice": "stress-free", "atoms_in_its_cell": 5, "that_cell's_r²SCAN+rVV10_edges_A": [3.965, 3.965, 4.061], "angles_deg": [90.0, 90.0, 90.0], "gaps_eV": {"r²SCAN+rVV10": 2.23, "PBEsol": 1.83, "LDA": 1.78, "RPBE": 1.91, "TASK": 2.62, "HSE06": 3.33}, "the_polar_phase's_r²SCAN+rVV10_polarisation_across_the_film_uC_per_cm2": 34.4, "its_PBEsol_optical_permittivity": 5.65}, "the_electrodes": {"crystal": "fcc Pt", "face": "Pt(001)", "r²SCAN+rVV10_bulk_a_b_c_A": [3.935, 3.935, 3.935], "principal_strains_to_fit_the_film_percent": [0.8, 0.8], "atomic_planes": 5, "atoms_in_its_first_plane": {"Pt": 2}}, "what_the_change_does": {"about": "These are against the same capacitor with no change. The changed face was searched afresh, so they include any change in its reconstruction or registry, which can outweigh a small change's own effect.", "without_the_change": "It stays polar, with 111% of the bulk's polarisation across its middle.", "polarised_upwards": {"outcome": "Its polarisation reversed.", "shift_of_the_top's_electron_barrier_eV": {"r²SCAN+rVV10": -0.13, "PBEsol": -0.1, "LDA": -0.05, "RPBE": -0.09, "TASK": -0.14, "the_methods_agree_in_sign": "yes"}}, "polarised_downwards": {"outcome": "It stays polar, with 107% of the bulk's polarisation across its middle.", "shift_of_the_top's_electron_barrier_eV": {"r²SCAN+rVV10": 0.3, "PBEsol": 0.29, "LDA": 0.29, "RPBE": 0.3, "TASK": 0.36, "the_methods_agree_in_sign": "yes"}}}, "polarised_upwards": {"outcome": "Its polarisation reversed.", "between_the_outermost_cation_planes_A": 32.05, "barriers_at_the_bottom_and_top_eV": {"HSE06's edges on r²SCAN+rVV10's line-up": {"for_electrons": [1.55, 1.31], "for_holes": [1.79, 2.03]}, "r²SCAN+rVV10": {"for_electrons": [1.15, 0.92], "for_holes": [1.08, 1.31]}, "PBEsol": {"for_electrons": [0.96, 0.77], "for_holes": [0.87, 1.06]}, "LDA": {"for_electrons": [0.87, 0.73], "for_holes": [0.92, 1.06]}, "RPBE": {"for_electrons": [1.0, 0.81], "for_holes": [0.92, 1.1]}, "TASK": {"for_electrons": [1.39, 1.14], "for_holes": [1.24, 1.49]}, "PBEsol_on_a_finer_k-mesh": {"for_electrons": [1.01, 0.78], "for_holes": [0.82, 1.05]}}, "upward_field_in_the_film_MV_per_cm": {"r²SCAN+rVV10": -0.7, "PBEsol": -0.6, "LDA": -0.4, "RPBE": -0.6, "TASK": -0.8}, "r²SCAN+rVV10_in_the_middle": {"upward_polarisation_of_its_structure_at_no_field_uC_per_cm2": -36.3, "upward_displacement_field_uC_per_cm2": -36.6, "strain_across_the_film_percent": 0.2}, "r²SCAN+rVV10_cation_planes_from_the_bottom": {"height_A": [0.0, 1.96, 4.08, 6.05, 8.16, 10.12, 12.23, 14.19, 16.29, 18.26, 20.36, 22.33, 24.42, 26.4, 28.45, 30.51, 32.05], "cations'_offset_above_their_layer's_anions_A": [-0.16, -0.14, -0.14, -0.15, -0.14, -0.15, -0.14, -0.15, -0.14, -0.15, -0.14, -0.15, -0.14, -0.14, -0.18, -0.11, -0.47], "that_offset_in_the_bulk_A": [0.13, 0.14, 0.13, 0.14, 0.13, 0.14, 0.13, 0.14, 0.13, 0.14, 0.13, 0.14, 0.13, 0.14, 0.13, 0.14, 0.13], "states_at_the_Fermi_level_per_eV_and_cation": [0.017, 0.0061, 0.00012, 0.00036, 1.4e-06, 2.3e-05, 4.3e-08, 2.7e-06, 6.7e-08, 9.8e-06, 9.5e-07, 0.00013, 1.8e-05, 0.0018, 0.00039, 0.034, 0.012], "cations'_mean_Bader_charge_e": [1.54, 2.27, 1.57, 2.28, 1.56, 2.28, 1.56, 2.28, 1.56, 2.28, 1.56, 2.28, 1.56, 2.28, 1.56, 2.29, 1.56]}, "r²SCAN+rVV10_interfaces": {"bottom": {"outermost_cations_to_the_electrode's_first_plane_A": 3.13, "that_plane's_buckling_A": 0.04, "outermost_non-metals'_heights_beyond_those_cations_A": {"O": [-0.16]}, "contacts_from_the_film_to_the_electrode": [{"pair": "Ba–Pt", "per_nm2": 31.8, "shortest_and_mean_A": [3.15, 3.98]}], "Bader_charge_of_the_electrode's_nearer_half_e_per_nm2": -1.68, "outermost_non-metals'_mean_Bader_charges_e": {"O": -1.23}, "search": "PET-MAD relaxed 4 structures, and DFT tried 2. In J/m² over the chosen one, as the mean of both polarities, they had 0.00, 0.37 in r²SCAN+rVV10, roughly, and 0.00, 0.12 on PET-MAD."}, "top": {"outermost_cations_to_the_electrode's_first_plane_A": 2.65, "that_plane's_buckling_A": 0.33, "outermost_non-metals'_heights_beyond_those_cations_A": {"O": [0.47]}, "contacts_from_the_film_to_the_electrode": [{"pair": "O–Pt", "per_nm2": 6.4, "shortest_and_mean_A": [2.01, 2.01]}, {"pair": "Ca–Pt", "per_nm2": 6.4, "shortest_and_mean_A": [2.81, 2.81]}], "Bader_charge_of_the_electrode's_nearer_half_e_per_nm2": -0.08, "outermost_non-metals'_mean_Bader_charges_e": {"O": -1.15}, "search": "Of 4 structures relaxed on PET-MAD, no other was distinct and low enough to try in DFT."}}, "r²SCAN+rVV10_structure": {"formula": "Ba8O25Ti8Ca1Pt10", "cell_A": [[3.965, 0.0, 0.0], [0.0, 3.965, 0.0], [0.0, 0.0, 45.578]], "atoms_x_y_z_A": "Pt 1.98 0.00 -5.04; Pt 0.00 1.98 -5.04; Pt 0.00 0.00 -3.15; Pt 1.98 1.98 -3.11; Ba 0.00 0.00 0.00; O 1.98 1.98 0.16; Ti 1.98 1.98 1.96; O 1.98 0.00 2.10; O 0.00 1.98 2.10; Ba 0.00 0.00 4.08; O 1.98 1.98 4.23; Ti 1.98 1.98 6.05; O 1.98 0.00 6.20; O 0.00 1.98 6.20; Ba 0.00 0.00 8.16; O 1.98 1.98 8.29; Ti 1.98 1.98 10.12; O 1.98 0.00 10.27; O 0.00 1.98 10.27; Ba 0.00 0.00 12.23; O 1.98 1.98 12.36; Ti 1.98 1.98 14.19; O 1.98 0.00 14.34; O 0.00 1.98 14.34; Ba 0.00 0.00 16.29; O 1.98 1.98 16.43; Ti 1.98 1.98 18.26; O 1.98 0.00 18.41; O 0.00 1.98 18.41; Ba 0.00 0.00 20.36; O 1.98 1.98 20.50; Ti 1.98 1.98 22.33; O 1.98 0.00 22.48; O 0.00 1.98 22.48; Ba 0.00 0.00 24.42; O 1.98 1.98 24.57; Ti 1.98 1.98 26.40; O 1.98 0.00 26.54; O 0.00 1.98 26.54; Ba 0.00 0.00 28.45; O 1.98 1.98 28.64; Ti 1.98 1.98 30.51; O 1.98 0.00 30.62; O 0.00 1.98 30.62; Ca 0.00 0.00 32.05; O 1.98 1.98 32.52; Pt 1.98 1.98 34.53; Pt 0.00 0.00 34.86; Pt 1.98 0.00 36.66; Pt 0.00 1.98 36.66; Pt 0.00 0.00 38.58; Pt 1.98 1.98 38.62"}}, "polarised_downwards": {"outcome": "It stays polar, with 107% of the bulk's polarisation across its middle.", "between_the_outermost_cation_planes_A": 32.1, "barriers_at_the_bottom_and_top_eV": {"HSE06's edges on r²SCAN+rVV10's line-up": {"for_electrons": [1.52, 1.3], "for_holes": [1.82, 2.04]}, "r²SCAN+rVV10": {"for_electrons": [1.13, 0.91], "for_holes": [1.1, 1.32]}, "PBEsol": {"for_electrons": [0.94, 0.76], "for_holes": [0.89, 1.07]}, "LDA": {"for_electrons": [0.85, 0.71], "for_holes": [0.93, 1.07]}, "RPBE": {"for_electrons": [0.98, 0.8], "for_holes": [0.94, 1.11]}, "TASK": {"for_electrons": [1.36, 1.12], "for_holes": [1.27, 1.51]}, "PBEsol_on_a_finer_k-mesh": {"for_electrons": [0.99, 0.77], "for_holes": [0.84, 1.06]}}, "upward_field_in_the_film_MV_per_cm": {"r²SCAN+rVV10": -0.7, "PBEsol": -0.6, "LDA": -0.4, "RPBE": -0.5, "TASK": -0.8}, "r²SCAN+rVV10_in_the_middle": {"upward_polarisation_of_its_structure_at_no_field_uC_per_cm2": -36.8, "upward_displacement_field_uC_per_cm2": -37.1, "strain_across_the_film_percent": 0.3}, "r²SCAN+rVV10_cation_planes_from_the_bottom": {"height_A": [0.0, 1.96, 4.09, 6.06, 8.17, 10.14, 12.24, 14.21, 16.32, 18.28, 20.39, 22.36, 24.46, 26.44, 28.5, 30.56, 32.1], "cations'_offset_above_their_layer's_anions_A": [-0.17, -0.14, -0.15, -0.15, -0.14, -0.15, -0.14, -0.15, -0.14, -0.15, -0.14, -0.15, -0.15, -0.14, -0.19, -0.11, -0.47], "that_offset_in_the_bulk_A": [-0.13, -0.14, -0.13, -0.14, -0.13, -0.14, -0.13, -0.14, -0.13, -0.14, -0.13, -0.14, -0.13, -0.14, -0.13, -0.14, -0.13], "states_at_the_Fermi_level_per_eV_and_cation": [0.018, 0.0061, 0.00012, 0.00036, 1.4e-06, 2.3e-05, 4.1e-08, 2.6e-06, 6.5e-08, 9.6e-06, 9.3e-07, 0.00013, 1.8e-05, 0.0018, 0.00039, 0.033, 0.011], "cations'_mean_Bader_charge_e": [1.54, 2.27, 1.57, 2.28, 1.56, 2.28, 1.56, 2.28, 1.56, 2.28, 1.56, 2.28, 1.56, 2.28, 1.56, 2.29, 1.56]}, "r²SCAN+rVV10_interfaces": {"bottom": {"outermost_cations_to_the_electrode's_first_plane_A": 3.13, "that_plane's_buckling_A": 0.05, "outermost_non-metals'_heights_beyond_those_cations_A": {"O": [-0.17]}, "contacts_from_the_film_to_the_electrode": [{"pair": "Ba–Pt", "per_nm2": 31.8, "shortest_and_mean_A": [3.15, 3.98]}], "Bader_charge_of_the_electrode's_nearer_half_e_per_nm2": -1.7, "outermost_non-metals'_mean_Bader_charges_e": {"O": -1.23}, "search": "PET-MAD relaxed 4 structures, and DFT tried 2. In J/m² over the chosen one, as the mean of both polarities, they had 0.00, 0.37 in r²SCAN+rVV10, roughly, and 0.00, 0.12 on PET-MAD."}, "top": {"outermost_cations_to_the_electrode's_first_plane_A": 2.65, "that_plane's_buckling_A": 0.33, "outermost_non-metals'_heights_beyond_those_cations_A": {"O": [0.47]}, "contacts_from_the_film_to_the_electrode": [{"pair": "O–Pt", "per_nm2": 6.4, "shortest_and_mean_A": [2.01, 2.01]}, {"pair": "Ca–Pt", "per_nm2": 31.8, "shortest_and_mean_A": [2.81, 3.56]}], "Bader_charge_of_the_electrode's_nearer_half_e_per_nm2": -0.06, "outermost_non-metals'_mean_Bader_charges_e": {"O": -1.15}, "search": "Of 4 structures relaxed on PET-MAD, no other was distinct and low enough to try in DFT."}}, "r²SCAN+rVV10_structure": {"formula": "Ca1O25Ti8Ba8Pt10", "cell_A": [[3.965, 0.0, 0.0], [0.0, 3.965, 0.0], [0.0, 0.0, 45.614]], "atoms_x_y_z_A": "Pt 0.00 0.00 -6.99; Pt 1.98 1.98 -6.95; Pt 1.98 0.00 -5.04; Pt 0.00 1.98 -5.04; Pt 0.00 0.00 -3.15; Pt 1.98 1.98 -3.11; Ba 0.00 0.00 0.00; O 1.98 1.98 0.17; Ti 1.98 1.98 1.96; O 1.98 0.00 2.11; O 0.00 1.98 2.11; Ba 0.00 0.00 4.09; O 1.98 1.98 4.23; Ti 1.98 1.98 6.06; O 1.98 0.00 6.21; O 0.00 1.98 6.21; Ba 0.00 0.00 8.17; O 1.98 1.98 8.31; Ti 1.98 1.98 10.14; O 1.98 0.00 10.29; O 0.00 1.98 10.29; Ba 0.00 0.00 12.24; O 1.98 1.98 12.39; Ti 1.98 1.98 14.21; O 1.98 0.00 14.37; O 0.00 1.98 14.37; Ba 0.00 0.00 16.32; O 1.98 1.98 16.46; Ti 1.98 1.98 18.28; O 1.98 0.00 18.44; O 0.00 1.98 18.44; Ba 0.00 0.00 20.39; O 1.98 1.98 20.53; Ti 1.98 1.98 22.36; O 1.98 0.00 22.51; O 0.00 1.98 22.51; Ba 0.00 0.00 24.46; O 1.98 1.98 24.61; Ti 1.98 1.98 26.44; O 1.98 0.00 26.58; O 0.00 1.98 26.58; Ba 0.00 0.00 28.50; O 1.98 1.98 28.68; Ti 1.98 1.98 30.56; O 1.98 0.00 30.67; O 0.00 1.98 30.67; Ca 0.00 0.00 32.10; O 1.98 1.98 32.56; Pt 1.98 1.98 34.58; Pt 0.00 0.00 34.91; Pt 1.98 0.00 36.71; Pt 0.00 1.98 36.71"}}, "notes_on_the_results": {"doubts": ["With the film polarised upwards, it didn't keep its starting state throughout. Its polarisation reversed."]}, "run_times": ["r²SCAN+rVV10 relaxation of the film's bulk crystal in VASP (5 atoms): 494 s on 32 vCPUs (AMD EPYC).", "r²SCAN+rVV10, PBEsol, LDA, RPBE, TASK band edges of the film's bulk crystal in VASP (5 atoms): 51 s on 32 vCPUs (AMD EPYC).", "HSE06 band edges of the film's bulk crystal in VASP (5 atoms): 881 s on 32 vCPUs (AMD EPYC).", "r²SCAN+rVV10 Berry phases and PBEsol optical permittivity of the film's bulk crystal in VASP (5 atoms): 1,003 s on 32 vCPUs (AMD EPYC).", "r²SCAN+rVV10 relaxation of an electrode's bulk crystal in VASP (4 atoms): 309 s on 16 vCPUs (AMD EPYC).", "search for an interface's structure with the learned potential PET-MAD, 4 runs (27 atoms): 28 to 32 s each on 8 vCPUs (AMD EPYC, Intel Xeon).", "first relaxation of a capacitor with the learned potential PET-MAD, 5 runs (32 to 52 atoms): 14 to 22 s each on 8 vCPUs (AMD EPYC, Intel Xeon).", "r²SCAN+rVV10 relaxation of a capacitor in VASP, with steps from PET-MAD, 5 runs (32 to 52 atoms): 360 to 2,505 s each on 32 vCPUs (AMD EPYC, Intel Xeon).", "r²SCAN+rVV10 single point of a capacitor in VASP, with Bader charges by critic2, 3 runs (52 atoms): 282 to 305 s each on 32 vCPUs (AMD EPYC).", "PBEsol, LDA, RPBE single points of a capacitor in VASP, 3 runs (52 atoms): 230 to 315 s each on 32 vCPUs (AMD EPYC).", "PBEsol single point of a capacitor in VASP, 3 runs (52 atoms): 201 to 300 s each on 32 vCPUs (AMD EPYC, Intel Xeon).", "r²SCAN+rVV10 single point of a capacitor with spin in VASP, 3 runs (52 atoms): 861 to 1,082 s each on 32 vCPUs (AMD EPYC).", "TASK single point of a capacitor in VASP, 3 runs (52 atoms): 312 to 358 s each on 32 vCPUs (AMD EPYC, Intel Xeon).", "r²SCAN+rVV10 band edges and Berry phase of a crystal that repeats the film's middle in VASP, 3 runs (5 atoms): 88 to 170 s each on 32 vCPUs (AMD EPYC, Intel Xeon)."]}